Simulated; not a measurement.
{"material": "amorphous Hf₀.₉In₀.₁O₁.₉₅ on GaN", "family": "amorphous insulators on GaN and silicon carbide", "design": {"channel": "GaN", "host": "Hf", "guest": "In", "share": 0.1, "nitrogen": 0}, "what": "one periodic stack of amorphous Hf₀.₉In₀.₁O₁.₉₅ and GaN(0001), with two interfaces", "formula": "Ga120Hf32In4H18N120O79", "method": "Quenched from the melt with the learned potential PET-MAD, and partly relaxed in r²SCAN with the channel's inner planes held. The barriers use this stack's line-up, HSE06 edges for the channel, and dielectric-dependent PBE0 edges for the vibrating glass. The channel is two mirrored halves, whose backs are capped with hydrogen and face each other across a gap.", "check_against_measurements": {"summary": "Barriers for holes were compared with 18 photoemission values from three groups, mostly of simple oxides on GaN. A change of insulator within one group's values was 0.63 eV off, against 1.03 eV for predicting no change, but among the metal oxides alone it was hardly better than predicting no change. Barriers for electrons failed the same check (1.6 eV off, no better than no change), and oxynitrides, the interface's own dipole and the other properties are unchecked.", "properties": {"barrier for holes": {"bar": "missed, with an error in a change of 0.63 eV, where 0.5 was allowed and predicting no change gives 1.03", "least_change_taken_as_resolved": "0.65 eV"}}, "failed": {"barrier for electrons": "an error in a change of 1.63 eV, against a bar of 0.50 and 1.60 for predicting no change"}}, "known_limit": "Against 12 measured cases on GaN and SiC, ten of this method's conduction edges were within about 0.8 eV, as often high as low. MgO's was about 3 eV too low, and that of an oxide of Al and Ti 1.5 eV too high. So a change in the barrier for electrons between insulators was no better than predicting none.", "caveats": ["By our own rule, a cell is partly crystallised if its cations' strongest Bragg peak is over half a perfect crystal's. Glassy ones have 0.15 to 0.4 of it, and some lie between.", "The hybrid's gaps of these glasses can miss those of real films by about 2 eV either way. Silica's is 9.9 eV against a measured 8.9 (Afanas'ev and Stesmans, 2000), and MgO's barriers on GaN are 2.3 eV for holes and 0.1 for electrons, against a measured 1.2 and 2.8 (Supardan and colleagues, 2019)."], "against_photoemission": "This very pair wasn't compared. In the check's HfO₂ on GaN, the barrier for holes is 0.31 eV above the median of 2 series of measurements (whose values span 1.3 eV). This design may miss by another amount.", "quench_ps": 14.1, "partly_crystallised": false, "strongest_bragg_peak_of_the_cations": 0.301, "barriers_ev": {"electrons": 1.345, "holes": 1.202}, "r2scan_gap_at_one_k_point_ev": 2.401, "largest_force_left_ev_angstrom": 0.105, "structure_from_learned_potential": {"lattice_angstrom": [[9.567, 5.524, 0.0], [-9.567, 5.524, 0.0], [0.0, 0.0, 44.48]], "sites_fractional": [["Ga", 0.0063, 0.5024, 0.632], ["Ga", 0.1689, 0.8367, 0.6309], ["Ga", 0.9985, 0.0001, 0.6292], ["Ga", 0.1669, 0.3365, 0.6299], ["Ga", 0.341, 0.6738, 0.6318], ["Ga", 0.3409, 0.1758, 0.6285], ["Ga", 0.5036, 0.5046, 0.6311], ["Ga", 0.6684, 0.8377, 0.6296], ["Ga", 0.5046, 0.0048, 0.6303], ["Ga", 0.6738, 0.3405, 0.6312], ["Ga", 0.8353, 0.6666, 0.6325], ["Ga", 0.8359, 0.1694, 0.6317], ["N", 0.1716, 0.6707, 0.6175], ["N", 0.336, 0.0035, 0.6166], ["N", 0.1682, 0.169, 0.6163], ["N", 0.3356, 0.505, 0.6167], ["N", 0.5026, 0.8379, 0.6157], ["N", 0.508, 0.3408, 0.6158], ["N", 0.6709, 0.6704, 0.6169], ["N", 0.8351, 0.004, 0.6159], ["N", 0.6706, 0.1723, 0.6167], ["N", 0.841, 0.5045, 0.6172], ["N", 0.0009, 0.8325, 0.6165], ["N", 0.0013, 0.3364, 0.6161], ["Ga", 0.1673, 0.6668, 0.573], ["Ga", 0.3335, 0.9999, 0.5725], ["Ga", 0.1666, 0.167, 0.5722], ["Ga", 0.3338, 0.501, 0.5727], ["Ga", 0.5, 0.8336, 0.5722], ["Ga", 0.5017, 0.3349, 0.5722], ["Ga", 0.6675, 0.667, 0.5728], ["Ga", 0.8334, 0.0009, 0.5722], ["Ga", 0.6676, 0.1677, 0.5728], ["Ga", 0.8346, 0.5008, 0.573], ["Ga", 0.9998, 0.8324, 0.5726], ["Ga", 0.9997, 0.3338, 0.5725], ["N", 0.0, 0.5, 0.558], ["N", 0.1667, 0.8333, 0.558], ["N", 0.0, 0.0, 0.558], ["N", 0.1667, 0.3333, 0.558], ["N", 0.3333, 0.6667, 0.558], ["N", 0.3333, 0.1667, 0.558], ["N", 0.5, 0.5, 0.558], ["N", 0.6667, 0.8333, 0.558], ["N", 0.5, 0.0, 0.558], ["N", 0.6667, 0.3333, 0.558], ["N", 0.8333, 0.6667, 0.558], ["N", 0.8333, 0.1667, 0.558], ["Ga", 0.0, 0.5, 0.514], ["Ga", 0.1667, 0.8333, 0.514], ["Ga", 0.0, 0.0, 0.514], ["Ga", 0.1667, 0.3333, 0.514], ["Ga", 0.3333, 0.6667, 0.514], ["Ga", 0.3333, 0.1667, 0.514], ["Ga", 0.5, 0.5, 0.514], ["Ga", 0.6667, 0.8333, 0.514], ["Ga", 0.5, 0.0, 0.514], ["Ga", 0.6667, 0.3333, 0.514], ["Ga", 0.8333, 0.6667, 0.514], ["Ga", 0.8333, 0.1667, 0.514], ["N", 0.1667, 0.6667, 0.4996], ["N", 0.3333, 1.0, 0.4996], ["N", 0.1667, 0.1667, 0.4996], ["N", 0.3333, 0.5, 0.4996], ["N", 0.5, 0.8333, 0.4996], ["N", 0.5, 0.3333, 0.4996], ["N", 0.6667, 0.6667, 0.4996], ["N", 0.8333, 1.0, 0.4996], ["N", 0.6667, 0.1667, 0.4996], ["N", 0.8333, 0.5, 0.4996], ["N", 0.0, 0.8333, 0.4996], ["N", 1.0, 0.3333, 0.4996], ["Ga", 0.1667, 0.6667, 0.4556], ["Ga", 0.3333, 1.0, 0.4556], ["Ga", 0.1667, 0.1667, 0.4556], ["Ga", 0.3333, 0.5, 0.4556], ["Ga", 0.5, 0.8333, 0.4556], ["Ga", 0.5, 0.3333, 0.4556], ["Ga", 0.6667, 0.6667, 0.4556], ["Ga", 0.8333, 1.0, 0.4556], ["Ga", 0.6667, 0.1667, 0.4556], ["Ga", 0.8333, 0.5, 0.4556], ["Ga", 0.0, 0.8333, 0.4556], ["Ga", 1.0, 0.3333, 0.4556], ["N", 0.0, 0.5, 0.4412], ["N", 0.1667, 0.8333, 0.4412], ["N", 0.0, 0.0, 0.4412], ["N", 0.1667, 0.3333, 0.4412], ["N", 0.3333, 0.6667, 0.4412], ["N", 0.3333, 0.1667, 0.4412], ["N", 0.5, 0.5, 0.4412], ["N", 0.6667, 0.8333, 0.4412], ["N", 0.5, 0.0, 0.4412], ["N", 0.6667, 0.3333, 0.4412], ["N", 0.8333, 0.6667, 0.4412], ["N", 0.8333, 0.1667, 0.4412], ["Ga", 0.0, 0.5, 0.3972], ["Ga", 0.1667, 0.8333, 0.3972], ["Ga", 0.0, 0.0, 0.3972], ["Ga", 0.1667, 0.3333, 0.3972], ["Ga", 0.3333, 0.6667, 0.3972], ["Ga", 0.3333, 0.1667, 0.3972], ["Ga", 0.5, 0.5, 0.3972], ["Ga", 0.6667, 0.8333, 0.3972], ["Ga", 0.5, 0.0, 0.3972], ["Ga", 0.6667, 0.3333, 0.3972], ["Ga", 0.8333, 0.6667, 0.3972], ["Ga", 0.8333, 0.1667, 0.3972], ["N", 0.1667, 0.6667, 0.3828], ["N", 0.3333, 1.0, 0.3828], ["N", 0.1667, 0.1667, 0.3828], ["N", 0.3333, 0.5, 0.3828], ["N", 0.5, 0.8333, 0.3828], ["N", 0.5, 0.3333, 0.3828], ["N", 0.6667, 0.6667, 0.3828], ["N", 0.8333, 1.0, 0.3828], ["N", 0.6667, 0.1667, 0.3828], ["N", 0.8333, 0.5, 0.3828], ["N", 0.0, 0.8333, 0.3828], ["N", 1.0, 0.3333, 0.3828], ["H", 0.3333, 1.0, 0.3599], ["H", 0.1667, 0.1667, 0.3599], ["H", 0.3333, 0.5, 0.3599], ["H", 0.5, 0.8333, 0.3599], ["H", 0.6667, 0.6667, 0.3599], ["H", 0.6667, 0.1667, 0.3599], ["H", 0.8333, 0.5, 0.3599], ["H", 0.0, 0.8333, 0.3599], ["H", 1.0, 0.3333, 0.3599], ["Ga", 0.0025, 0.4981, 0.0017], ["Ga", 0.1656, 0.8348, 0.9994], ["Ga", 0.9977, 0.0011, 0.0006], ["Ga", 0.1654, 0.3323, 0.9984], ["Ga", 0.3318, 0.6667, 0.9991], ["Ga", 0.3324, 0.1662, 0.9995], ["Ga", 0.4979, 0.4997, 0.9999], ["Ga", 0.6628, 0.8328, 0.9998], ["Ga", 0.5002, 0.999, 0.0009], ["Ga", 0.6648, 0.3311, 0.0004], ["Ga", 0.8342, 0.67, 0.9992], ["Ga", 0.8307, 0.1669, 0.0053], ["N", 0.1667, 0.6686, 0.0141], ["N", 0.3326, 0.0004, 0.0142], ["N", 0.1662, 0.1668, 0.0137], ["N", 0.3305, 0.4997, 0.0137], ["N", 0.4971, 0.8309, 0.0145], ["N", 0.4989, 0.3332, 0.0141], ["N", 0.6664, 0.6677, 0.0141], ["N", 0.8301, 0.997, 0.0153], ["N", 0.6624, 0.1655, 0.0164], ["N", 0.8336, 0.5014, 0.0132], ["N", 0.9988, 0.835, 0.0146], ["N", 0.0022, 0.3316, 0.0161], ["Ga", 0.1675, 0.6676, 0.0582], ["Ga", 0.3331, 0.0001, 0.0581], ["Ga", 0.1669, 0.1672, 0.058], ["Ga", 0.3328, 0.5, 0.0578], ["Ga", 0.4996, 0.8327, 0.0583], ["Ga", 0.4998, 0.3333, 0.0581], ["Ga", 0.6669, 0.6669, 0.058], ["Ga", 0.8329, 0.9985, 0.0589], ["Ga", 0.6652, 0.1664, 0.0595], ["Ga", 0.8332, 0.5004, 0.0579], ["Ga", 0.9999, 0.8333, 0.0583], ["Ga", 0.0016, 0.3337, 0.0592], ["N", 0.0, 0.5, 0.0728], ["N", 0.1667, 0.8333, 0.0728], ["N", 0.0, 0.0, 0.0728], ["N", 0.1667, 0.3333, 0.0728], ["N", 0.3333, 0.6667, 0.0728], ["N", 0.3333, 0.1667, 0.0728], ["N", 0.5, 0.5, 0.0728], ["N", 0.6667, 0.8333, 0.0728], ["N", 0.5, 0.0, 0.0728], ["N", 0.6667, 0.3333, 0.0728], ["N", 0.8333, 0.6667, 0.0728], ["N", 0.8333, 0.1667, 0.0728], ["Ga", 0.0, 0.5, 0.1168], ["Ga", 0.1667, 0.8333, 0.1168], ["Ga", 0.0, 0.0, 0.1168], ["Ga", 0.1667, 0.3333, 0.1168], ["Ga", 0.3333, 0.6667, 0.1168], ["Ga", 0.3333, 0.1667, 0.1168], ["Ga", 0.5, 0.5, 0.1168], ["Ga", 0.6667, 0.8333, 0.1168], ["Ga", 0.5, 0.0, 0.1168], ["Ga", 0.6667, 0.3333, 0.1168], ["Ga", 0.8333, 0.6667, 0.1168], ["Ga", 0.8333, 0.1667, 0.1168], ["N", 0.1667, 0.6667, 0.1312], ["N", 0.3333, 1.0, 0.1312], ["N", 0.1667, 0.1667, 0.1312], ["N", 0.3333, 0.5, 0.1312], ["N", 0.5, 0.8333, 0.1312], ["N", 0.5, 0.3333, 0.1312], ["N", 0.6667, 0.6667, 0.1312], ["N", 0.8333, 1.0, 0.1312], ["N", 0.6667, 0.1667, 0.1312], ["N", 0.8333, 0.5, 0.1312], ["N", 0.0, 0.8333, 0.1312], ["N", 1.0, 0.3333, 0.1312], ["Ga", 0.1667, 0.6667, 0.1752], ["Ga", 0.3333, 1.0, 0.1752], ["Ga", 0.1667, 0.1667, 0.1752], ["Ga", 0.3333, 0.5, 0.1752], ["Ga", 0.5, 0.8333, 0.1752], ["Ga", 0.5, 0.3333, 0.1752], ["Ga", 0.6667, 0.6667, 0.1752], ["Ga", 0.8333, 1.0, 0.1752], ["Ga", 0.6667, 0.1667, 0.1752], ["Ga", 0.8333, 0.5, 0.1752], ["Ga", 0.0, 0.8333, 0.1752], ["Ga", 1.0, 0.3333, 0.1752], ["N", 0.0, 0.5, 0.1896], ["N", 0.1667, 0.8333, 0.1896], ["N", 0.0, 0.0, 0.1896], ["N", 0.1667, 0.3333, 0.1896], ["N", 0.3333, 0.6667, 0.1896], ["N", 0.3333, 0.1667, 0.1896], ["N", 0.5, 0.5, 0.1896], ["N", 0.6667, 0.8333, 0.1896], ["N", 0.5, 0.0, 0.1896], ["N", 0.6667, 0.3333, 0.1896], ["N", 0.8333, 0.6667, 0.1896], ["N", 0.8333, 0.1667, 0.1896], ["Ga", 0.0, 0.5, 0.2336], ["Ga", 0.1667, 0.8333, 0.2336], ["Ga", 0.0, 0.0, 0.2336], ["Ga", 0.1667, 0.3333, 0.2336], ["Ga", 0.3333, 0.6667, 0.2336], ["Ga", 0.3333, 0.1667, 0.2336], ["Ga", 0.5, 0.5, 0.2336], ["Ga", 0.6667, 0.8333, 0.2336], ["Ga", 0.5, 0.0, 0.2336], ["Ga", 0.6667, 0.3333, 0.2336], ["Ga", 0.8333, 0.6667, 0.2336], ["Ga", 0.8333, 0.1667, 0.2336], ["N", 0.1667, 0.6667, 0.248], ["N", 0.3333, 1.0, 0.248], ["N", 0.1667, 0.1667, 0.248], ["N", 0.3333, 0.5, 0.248], ["N", 0.5, 0.8333, 0.248], ["N", 0.5, 0.3333, 0.248], ["N", 0.6667, 0.6667, 0.248], ["N", 0.8333, 1.0, 0.248], ["N", 0.6667, 0.1667, 0.248], ["N", 0.8333, 0.5, 0.248], ["N", 0.0, 0.8333, 0.248], ["N", 1.0, 0.3333, 0.248], ["H", 0.3333, 1.0, 0.2709], ["H", 0.1667, 0.1667, 0.2709], ["H", 0.3333, 0.5, 0.2709], ["H", 0.5, 0.8333, 0.2709], ["H", 0.6667, 0.6667, 0.2709], ["H", 0.6667, 0.1667, 0.2709], ["H", 0.8333, 0.5, 0.2709], ["H", 0.0, 0.8333, 0.2709], ["H", 1.0, 0.3333, 0.2709], ["O", 0.724, 0.7868, 0.796], ["Hf", 0.4901, 0.1461, 0.932], ["O", 0.127, 0.0415, 0.9057], ["O", 0.9704, 0.195, 0.7376], ["Hf", 0.8431, 0.3244, 0.9356], ["O", 0.6668, 0.3033, 0.9595], ["O", 0.5085, 0.5145, 0.9592], ["Hf", 0.7148, 0.852, 0.875], ["O", 0.2014, 0.4918, 0.7206], ["O", 0.6638, 0.849, 0.6708], ["O", 0.7826, 0.6705, 0.7322], ["O", 0.1592, 0.3436, 0.6716], ["Hf", 0.6225, 0.6686, 0.7575], ["O", 0.8181, 0.0428, 0.8542], ["Hf", 0.7219, 0.1547, 0.8707], ["O", 0.4165, 0.2523, 0.8176], ["O", 0.8194, 0.1633, 0.9641], ["Hf", 0.8906, 0.0065, 0.8133], ["O", 0.282, 0.3467, 0.7796], ["O", 0.0302, 0.5105, 0.6746], ["O", 0.357, 0.7151, 0.8349], ["O", 0.5391, 0.7013, 0.9032], ["Hf", 0.4603, 0.0863, 0.8237], ["Hf", 0.3643, 0.5831, 0.8655], ["O", 0.9956, 0.9564, 0.7823], ["O", 0.4208, 0.9119, 0.795], ["O", 0.8885, 0.1971, 0.9103], ["Hf", 0.0896, 0.9191, 0.8606], ["O", 0.6537, 0.8232, 0.7273], ["O", 0.6093, 0.5131, 0.7879], ["O", 0.5848, 0.0506, 0.7308], ["Hf", 0.013, 0.8567, 0.9328], ["O", 0.8559, 0.3231, 0.7905], ["O", 0.6579, 0.9688, 0.9037], ["O", 0.6692, 0.5257, 0.9036], ["O", 0.8469, 0.3577, 0.7223], ["Hf", 0.9863, 0.3187, 0.7004], ["O", 0.8662, 0.846, 0.8466], ["O", 0.5748, 0.7203, 0.8458], ["O", 0.3557, 0.711, 0.6737], ["O", 0.1703, 0.842, 0.6738], ["Hf", 0.8237, 0.0227, 0.936], ["O", 0.8363, 0.6998, 0.9572], ["O", 0.42, 0.2577, 0.9041], ["O", 0.2014, 0.4199, 0.8406], ["O", 0.8925, 0.6418, 0.7847], ["O", 0.4598, 0.6894, 0.7775], ["Hf", 0.2495, 0.2811, 0.8257], ["Hf", 0.9457, 0.5638, 0.8698], ["O", 0.9951, 0.9789, 0.6707], ["Hf", 0.529, 0.8737, 0.7009], ["O", 0.8745, 0.3357, 0.8547], ["Hf", 0.5634, 0.3851, 0.8716], ["Hf", 0.5469, 0.8393, 0.8117], ["O", 0.992, 0.4859, 0.9074], ["O", 0.2521, 0.4084, 0.903], ["O", 0.3241, 0.6702, 0.9567], ["In", 0.813, 0.8246, 0.6955], ["Hf", 0.3282, 0.4099, 0.6987], ["O", 0.0129, 0.4645, 0.9614], ["Hf", 0.1812, 0.0347, 0.6925], ["Hf", 0.7905, 0.4996, 0.7083], ["O", 0.5355, 0.1682, 0.7795], ["Hf", 0.7931, 0.6617, 0.8176], ["O", 0.4944, 0.9917, 0.9594], ["Hf", 0.997, 0.7831, 0.7548], ["Hf", 0.3773, 0.9835, 0.7555], ["O", 0.7556, 0.5173, 0.8496], ["Hf", 0.0086, 0.3839, 0.8178], ["In", 0.5334, 0.1858, 0.697], ["O", 0.0069, 0.7394, 0.8358], ["O", 0.3467, 0.7962, 0.7277], ["O", 0.5929, 0.3563, 0.7302], ["O", 0.5246, 0.0164, 0.6719], ["O", 0.1106, 0.0947, 0.8421], ["O", 0.0817, 0.5679, 0.8426], ["O", 0.7323, 0.0169, 0.7924], ["O", 0.6557, 0.8449, 0.9572], ["O", 0.4454, 0.5068, 0.7374], ["Hf", 0.2839, 0.5251, 0.7629], ["O", 0.349, 0.1893, 0.67], ["O", 0.3388, 0.1725, 0.9573], ["In", 0.1976, 0.7425, 0.8139], ["O", 0.572, 0.9983, 0.8428], ["O", 0.8265, 0.8537, 0.9114], ["O", 0.2679, 0.9533, 0.8407], ["O", 0.1823, 0.8335, 0.7719], ["O", 0.2903, 0.1205, 0.7657], ["In", 0.7641, 0.178, 0.7585], ["Hf", 0.652, 0.6475, 0.933], ["O", 0.9829, 0.0084, 0.9581], ["O", 0.3374, 0.0315, 0.7149], ["O", 0.01, 0.6562, 0.7227], ["O", 0.0173, 0.7584, 0.8941], ["O", 0.2941, 0.6688, 0.8997], ["O", 0.1781, 0.336, 0.9564], ["O", 0.4258, 0.4332, 0.8555], ["O", 0.0386, 0.2094, 0.8011], ["O", 0.1435, 0.843, 0.959], ["O", 0.6741, 0.2452, 0.9067], ["Hf", 0.246, 0.2377, 0.9243], ["O", 0.2234, 0.2171, 0.7176], ["Hf", 0.1808, 0.6873, 0.6979], ["Hf", 0.457, 0.8346, 0.925], ["Hf", 0.1072, 0.1362, 0.757], ["O", 0.5857, 0.2252, 0.8546], ["O", 0.8219, 0.6527, 0.6744], ["O", 0.1484, 0.542, 0.7878], ["O", 0.685, 0.3582, 0.6731], ["Hf", 0.4769, 0.3161, 0.771], ["O", 0.0356, 0.953, 0.7272], ["Hf", 0.1782, 0.5092, 0.9296], ["O", 0.483, 0.4995, 0.6717], ["O", 0.8569, 0.1852, 0.6724], ["O", 0.4147, 0.9743, 0.9072]]}, "structure_after_r2scan": {"lattice_angstrom": [[9.567, 5.524, 0.0], [-9.567, 5.524, 0.0], [0.0, 0.0, 44.48]], "sites_fractional": [["Ga", 0.004, 0.5009, 0.6317], ["Ga", 0.1686, 0.8354, 0.6319], ["Ga", 0.0001, 0.0008, 0.6295], ["Ga", 0.1674, 0.3371, 0.6305], ["Ga", 0.3402, 0.6722, 0.6318], ["Ga", 0.3378, 0.1767, 0.6287], ["Ga", 0.5061, 0.5059, 0.63], ["Ga", 0.6692, 0.8373, 0.6296], ["Ga", 0.5059, 0.0044, 0.6309], ["Ga", 0.6717, 0.3387, 0.631], ["Ga", 0.8357, 0.6664, 0.6321], ["Ga", 0.8372, 0.1689, 0.6313], ["N", 0.1708, 0.67, 0.6176], ["N", 0.3364, 0.0047, 0.6177], ["N", 0.1668, 0.17, 0.6158], ["N", 0.3361, 0.5044, 0.6166], ["N", 0.5025, 0.8373, 0.6159], ["N", 0.5063, 0.3389, 0.6156], ["N", 0.6727, 0.6714, 0.6163], ["N", 0.8358, 0.0033, 0.6158], ["N", 0.6711, 0.1715, 0.6167], ["N", 0.8391, 0.5031, 0.6169], ["N", 0.0021, 0.8327, 0.6166], ["N", 0.0025, 0.3367, 0.616], ["Ga", 0.1672, 0.6669, 0.5732], ["Ga", 0.3336, 0.0001, 0.573], ["Ga", 0.1662, 0.1673, 0.5722], ["Ga", 0.3335, 0.5008, 0.5727], ["Ga", 0.5, 0.8336, 0.5724], ["Ga", 0.5014, 0.3344, 0.5721], ["Ga", 0.6679, 0.6674, 0.5726], ["Ga", 0.8336, 0.0008, 0.5723], ["Ga", 0.6675, 0.1675, 0.5728], ["Ga", 0.8344, 0.5007, 0.5729], ["Ga", 1.0, 0.8325, 0.5728], ["Ga", 0.0002, 0.3339, 0.5725], ["N", 0.0, 0.5, 0.558], ["N", 0.1667, 0.8333, 0.558], ["N", 0.0, 0.0, 0.558], ["N", 0.1667, 0.3333, 0.558], ["N", 0.3333, 0.6667, 0.558], ["N", 0.3333, 0.1667, 0.558], ["N", 0.5, 0.5, 0.558], ["N", 0.6667, 0.8333, 0.558], ["N", 0.5, 0.0, 0.558], ["N", 0.6667, 0.3333, 0.558], ["N", 0.8333, 0.6667, 0.558], ["N", 0.8333, 0.1667, 0.558], ["Ga", 0.0, 0.5, 0.514], ["Ga", 0.1667, 0.8333, 0.514], ["Ga", 0.0, 0.0, 0.514], ["Ga", 0.1667, 0.3333, 0.514], ["Ga", 0.3333, 0.6667, 0.514], ["Ga", 0.3333, 0.1667, 0.514], ["Ga", 0.5, 0.5, 0.514], ["Ga", 0.6667, 0.8333, 0.514], ["Ga", 0.5, 0.0, 0.514], ["Ga", 0.6667, 0.3333, 0.514], ["Ga", 0.8333, 0.6667, 0.514], ["Ga", 0.8333, 0.1667, 0.514], ["N", 0.1667, 0.6667, 0.4996], ["N", 0.3333, 1.0, 0.4996], ["N", 0.1667, 0.1667, 0.4996], ["N", 0.3333, 0.5, 0.4996], ["N", 0.5, 0.8333, 0.4996], ["N", 0.5, 0.3333, 0.4996], ["N", 0.6667, 0.6667, 0.4996], ["N", 0.8333, 1.0, 0.4996], ["N", 0.6667, 0.1667, 0.4996], ["N", 0.8333, 0.5, 0.4996], ["N", 0.0, 0.8333, 0.4996], ["N", 1.0, 0.3333, 0.4996], ["Ga", 0.1667, 0.6667, 0.4556], ["Ga", 0.3333, 1.0, 0.4556], ["Ga", 0.1667, 0.1667, 0.4556], ["Ga", 0.3333, 0.5, 0.4556], ["Ga", 0.5, 0.8333, 0.4556], ["Ga", 0.5, 0.3333, 0.4556], ["Ga", 0.6667, 0.6667, 0.4556], ["Ga", 0.8333, 1.0, 0.4556], ["Ga", 0.6667, 0.1667, 0.4556], ["Ga", 0.8333, 0.5, 0.4556], ["Ga", 0.0, 0.8333, 0.4556], ["Ga", 1.0, 0.3333, 0.4556], ["N", 0.0, 0.5, 0.4412], ["N", 0.1667, 0.8333, 0.4412], ["N", 0.0, 0.0, 0.4412], ["N", 0.1667, 0.3333, 0.4412], ["N", 0.3333, 0.6667, 0.4412], ["N", 0.3333, 0.1667, 0.4412], ["N", 0.5, 0.5, 0.4412], ["N", 0.6667, 0.8333, 0.4412], ["N", 0.5, 0.0, 0.4412], ["N", 0.6667, 0.3333, 0.4412], ["N", 0.8333, 0.6667, 0.4412], ["N", 0.8333, 0.1667, 0.4412], ["Ga", 0.0, 0.5, 0.3972], ["Ga", 0.1667, 0.8333, 0.3972], ["Ga", 0.0, 0.0, 0.3972], ["Ga", 0.1667, 0.3333, 0.3972], ["Ga", 0.3333, 0.6667, 0.3972], ["Ga", 0.3333, 0.1667, 0.3972], ["Ga", 0.5, 0.5, 0.3972], ["Ga", 0.6667, 0.8333, 0.3972], ["Ga", 0.5, 0.0, 0.3972], ["Ga", 0.6667, 0.3333, 0.3972], ["Ga", 0.8333, 0.6667, 0.3972], ["Ga", 0.8333, 0.1667, 0.3972], ["N", 0.1667, 0.6667, 0.3828], ["N", 0.3333, 1.0, 0.3828], ["N", 0.1667, 0.1667, 0.3828], ["N", 0.3333, 0.5, 0.3828], ["N", 0.5, 0.8333, 0.3828], ["N", 0.5, 0.3333, 0.3828], ["N", 0.6667, 0.6667, 0.3828], ["N", 0.8333, 1.0, 0.3828], ["N", 0.6667, 0.1667, 0.3828], ["N", 0.8333, 0.5, 0.3828], ["N", 0.0, 0.8333, 0.3828], ["N", 1.0, 0.3333, 0.3828], ["H", 0.3333, 1.0, 0.3599], ["H", 0.1667, 0.1667, 0.3599], ["H", 0.3333, 0.5, 0.3599], ["H", 0.5, 0.8333, 0.3599], ["H", 0.6667, 0.6667, 0.3599], ["H", 0.6667, 0.1667, 0.3599], ["H", 0.8333, 0.5, 0.3599], ["H", 0.0, 0.8333, 0.3599], ["H", 1.0, 0.3333, 0.3599], ["Ga", 0.0, 0.4948, 0.001], ["Ga", 0.1636, 0.8318, 0.9991], ["Ga", 0.9959, 0.9981, 0.0], ["Ga", 0.1634, 0.3291, 0.9984], ["Ga", 0.3293, 0.6632, 0.9989], ["Ga", 0.3306, 0.1633, 0.9996], ["Ga", 0.4957, 0.4961, 0.0], ["Ga", 0.6602, 0.829, 0.9996], ["Ga", 0.4984, 0.9955, 0.0006], ["Ga", 0.6628, 0.3276, 0.0001], ["Ga", 0.8318, 0.6667, 0.9991], ["Ga", 0.829, 0.1637, 0.0048], ["N", 0.1645, 0.6655, 0.0138], ["N", 0.3311, 0.9974, 0.014], ["N", 0.1642, 0.1637, 0.0136], ["N", 0.3287, 0.4968, 0.0137], ["N", 0.495, 0.8275, 0.0144], ["N", 0.4973, 0.33, 0.0141], ["N", 0.6644, 0.6647, 0.014], ["N", 0.8284, 0.9937, 0.0149], ["N", 0.6611, 0.1624, 0.0162], ["N", 0.8317, 0.4983, 0.013], ["N", 0.997, 0.8323, 0.0143], ["N", 0.0002, 0.3288, 0.0158], ["Ga", 0.167, 0.6672, 0.0579], ["Ga", 0.3329, 0.9997, 0.0579], ["Ga", 0.1665, 0.1667, 0.0579], ["Ga", 0.3325, 0.4997, 0.0578], ["Ga", 0.4993, 0.8324, 0.0582], ["Ga", 0.4996, 0.3329, 0.0581], ["Ga", 0.6667, 0.6667, 0.0579], ["Ga", 0.8327, 0.9982, 0.0587], ["Ga", 0.6651, 0.1661, 0.0593], ["Ga", 0.833, 0.5001, 0.0578], ["Ga", 0.9997, 0.8332, 0.058], ["Ga", 0.0013, 0.3333, 0.059], ["N", 0.0, 0.5, 0.0728], ["N", 0.1667, 0.8333, 0.0728], ["N", 0.0, 0.0, 0.0728], ["N", 0.1667, 0.3333, 0.0728], ["N", 0.3333, 0.6667, 0.0728], ["N", 0.3333, 0.1667, 0.0728], ["N", 0.5, 0.5, 0.0728], ["N", 0.6667, 0.8333, 0.0728], ["N", 0.5, 0.0, 0.0728], ["N", 0.6667, 0.3333, 0.0728], ["N", 0.8333, 0.6667, 0.0728], ["N", 0.8333, 0.1667, 0.0728], ["Ga", 0.0, 0.5, 0.1168], ["Ga", 0.1667, 0.8333, 0.1168], ["Ga", 0.0, 0.0, 0.1168], ["Ga", 0.1667, 0.3333, 0.1168], ["Ga", 0.3333, 0.6667, 0.1168], ["Ga", 0.3333, 0.1667, 0.1168], ["Ga", 0.5, 0.5, 0.1168], ["Ga", 0.6667, 0.8333, 0.1168], ["Ga", 0.5, 0.0, 0.1168], ["Ga", 0.6667, 0.3333, 0.1168], ["Ga", 0.8333, 0.6667, 0.1168], ["Ga", 0.8333, 0.1667, 0.1168], ["N", 0.1667, 0.6667, 0.1312], ["N", 0.3333, 1.0, 0.1312], ["N", 0.1667, 0.1667, 0.1312], ["N", 0.3333, 0.5, 0.1312], ["N", 0.5, 0.8333, 0.1312], ["N", 0.5, 0.3333, 0.1312], ["N", 0.6667, 0.6667, 0.1312], ["N", 0.8333, 1.0, 0.1312], ["N", 0.6667, 0.1667, 0.1312], ["N", 0.8333, 0.5, 0.1312], ["N", 0.0, 0.8333, 0.1312], ["N", 1.0, 0.3333, 0.1312], ["Ga", 0.1667, 0.6667, 0.1752], ["Ga", 0.3333, 1.0, 0.1752], ["Ga", 0.1667, 0.1667, 0.1752], ["Ga", 0.3333, 0.5, 0.1752], ["Ga", 0.5, 0.8333, 0.1752], ["Ga", 0.5, 0.3333, 0.1752], ["Ga", 0.6667, 0.6667, 0.1752], ["Ga", 0.8333, 1.0, 0.1752], ["Ga", 0.6667, 0.1667, 0.1752], ["Ga", 0.8333, 0.5, 0.1752], ["Ga", 0.0, 0.8333, 0.1752], ["Ga", 1.0, 0.3333, 0.1752], ["N", 0.0, 0.5, 0.1896], ["N", 0.1667, 0.8333, 0.1896], ["N", 0.0, 0.0, 0.1896], ["N", 0.1667, 0.3333, 0.1896], ["N", 0.3333, 0.6667, 0.1896], ["N", 0.3333, 0.1667, 0.1896], ["N", 0.5, 0.5, 0.1896], ["N", 0.6667, 0.8333, 0.1896], ["N", 0.5, 0.0, 0.1896], ["N", 0.6667, 0.3333, 0.1896], ["N", 0.8333, 0.6667, 0.1896], ["N", 0.8333, 0.1667, 0.1896], ["Ga", 0.0, 0.5, 0.2336], ["Ga", 0.1667, 0.8333, 0.2336], ["Ga", 0.0, 0.0, 0.2336], ["Ga", 0.1667, 0.3333, 0.2336], ["Ga", 0.3333, 0.6667, 0.2336], ["Ga", 0.3333, 0.1667, 0.2336], ["Ga", 0.5, 0.5, 0.2336], ["Ga", 0.6667, 0.8333, 0.2336], ["Ga", 0.5, 0.0, 0.2336], ["Ga", 0.6667, 0.3333, 0.2336], ["Ga", 0.8333, 0.6667, 0.2336], ["Ga", 0.8333, 0.1667, 0.2336], ["N", 0.1667, 0.6667, 0.248], ["N", 0.3333, 1.0, 0.248], ["N", 0.1667, 0.1667, 0.248], ["N", 0.3333, 0.5, 0.248], ["N", 0.5, 0.8333, 0.248], ["N", 0.5, 0.3333, 0.248], ["N", 0.6667, 0.6667, 0.248], ["N", 0.8333, 1.0, 0.248], ["N", 0.6667, 0.1667, 0.248], ["N", 0.8333, 0.5, 0.248], ["N", 0.0, 0.8333, 0.248], ["N", 1.0, 0.3333, 0.248], ["H", 0.3333, 1.0, 0.2709], ["H", 0.1667, 0.1667, 0.2709], ["H", 0.3333, 0.5, 0.2709], ["H", 0.5, 0.8333, 0.2709], ["H", 0.6667, 0.6667, 0.2709], ["H", 0.6667, 0.1667, 0.2709], ["H", 0.8333, 0.5, 0.2709], ["H", 0.0, 0.8333, 0.2709], ["H", 1.0, 0.3333, 0.2709], ["O", 0.71, 0.7673, 0.7948], ["Hf", 0.483, 0.1344, 0.932], ["O", 0.1205, 0.0275, 0.9053], ["O", 0.9653, 0.1862, 0.7379], ["Hf", 0.8361, 0.3122, 0.9351], ["O", 0.6621, 0.2952, 0.9593], ["O", 0.5048, 0.5037, 0.9593], ["Hf", 0.7071, 0.8371, 0.8747], ["O", 0.1735, 0.4948, 0.7222], ["O", 0.6674, 0.8449, 0.6708], ["O", 0.7752, 0.6598, 0.7318], ["O", 0.1702, 0.352, 0.6725], ["Hf", 0.6079, 0.6488, 0.7563], ["O", 0.8088, 0.0269, 0.8539], ["Hf", 0.7113, 0.1381, 0.8704], ["O", 0.4062, 0.2341, 0.8173], ["O", 0.8159, 0.1536, 0.9637], ["Hf", 0.8829, 0.9902, 0.8135], ["O", 0.2721, 0.3286, 0.7792], ["O", 0.0211, 0.5033, 0.6739], ["O", 0.3492, 0.6974, 0.8342], ["O", 0.5329, 0.6877, 0.9031], ["Hf", 0.4504, 0.0681, 0.8234], ["Hf", 0.3575, 0.5681, 0.8654], ["O", 0.9841, 0.9381, 0.7816], ["O", 0.4128, 0.8961, 0.7941], ["O", 0.8782, 0.1822, 0.9095], ["Hf", 0.0797, 0.9007, 0.86], ["O", 0.6468, 0.808, 0.7269], ["O", 0.5936, 0.495, 0.7873], ["O", 0.5899, 0.0355, 0.7315], ["Hf", 0.0074, 0.8447, 0.9321], ["O", 0.8519, 0.3113, 0.7902], ["O", 0.6494, 0.9545, 0.9032], ["O", 0.6599, 0.511, 0.9034], ["O", 0.8274, 0.3367, 0.7199], ["Hf", 0.9857, 0.3155, 0.7012], ["O", 0.8566, 0.8293, 0.846], ["O", 0.5682, 0.7048, 0.8453], ["O", 0.3527, 0.7051, 0.6736], ["O", 0.1728, 0.8387, 0.6747], ["Hf", 0.8168, 0.0105, 0.9357], ["O", 0.8313, 0.691, 0.9571], ["O", 0.4096, 0.2425, 0.9038], ["O", 0.193, 0.4029, 0.8413], ["O", 0.8777, 0.6235, 0.7843], ["O", 0.4467, 0.6718, 0.7758], ["Hf", 0.2418, 0.2659, 0.8257], ["Hf", 0.9349, 0.5473, 0.8693], ["O", 0.0019, 0.9801, 0.6706], ["Hf", 0.5257, 0.8605, 0.7004], ["O", 0.863, 0.3199, 0.8543], ["Hf", 0.5538, 0.3682, 0.8716], ["Hf", 0.5372, 0.8204, 0.8106], ["O", 0.985, 0.4704, 0.9066], ["O", 0.2472, 0.3963, 0.9029], ["O", 0.3192, 0.6607, 0.9566], ["In", 0.8187, 0.824, 0.696], ["Hf", 0.3401, 0.3781, 0.6948], ["O", 0.0062, 0.4569, 0.961], ["Hf", 0.185, 0.0273, 0.6939], ["Hf", 0.7888, 0.4979, 0.7074], ["O", 0.5253, 0.1517, 0.7788], ["Hf", 0.7772, 0.6425, 0.8171], ["O", 0.4922, 0.9834, 0.9592], ["Hf", 0.986, 0.7673, 0.7553], ["Hf", 0.3666, 0.9682, 0.7548], ["O", 0.7437, 0.5001, 0.8493], ["Hf", 0.0017, 0.3682, 0.8183], ["In", 0.5739, 0.1829, 0.7015], ["O", 0.9954, 0.7212, 0.8352], ["O", 0.342, 0.796, 0.7266], ["O", 0.5877, 0.3528, 0.7301], ["O", 0.5318, 0.0116, 0.6723], ["O", 0.1033, 0.0777, 0.8417], ["O", 0.0733, 0.5525, 0.8428], ["O", 0.7262, 0.0009, 0.7927], ["O", 0.6503, 0.8341, 0.9571], ["O", 0.4289, 0.4909, 0.7345], ["Hf", 0.2705, 0.5061, 0.7612], ["O", 0.3256, 0.2016, 0.6699], ["O", 0.3328, 0.1634, 0.9574], ["In", 0.1896, 0.725, 0.8136], ["O", 0.5639, 0.9823, 0.8418], ["O", 0.8203, 0.8415, 0.9111], ["O", 0.2575, 0.9328, 0.8399], ["O", 0.1727, 0.8146, 0.771], ["O", 0.2768, 0.0984, 0.7658], ["In", 0.7654, 0.1605, 0.7594], ["Hf", 0.6462, 0.6351, 0.9328], ["O", 0.98, 0.0011, 0.9574], ["O", 0.3592, 0.0491, 0.7142], ["O", 0.0008, 0.6434, 0.7223], ["O", 0.0073, 0.7425, 0.8937], ["O", 0.2886, 0.6564, 0.8994], ["O", 0.1723, 0.3276, 0.9564], ["O", 0.4198, 0.4189, 0.8548], ["O", 0.0297, 0.1925, 0.8014], ["O", 0.14, 0.8356, 0.9586], ["O", 0.6654, 0.2311, 0.9066], ["Hf", 0.2374, 0.2242, 0.9244], ["O", 0.2113, 0.2009, 0.7193], ["Hf", 0.1749, 0.6721, 0.6988], ["Hf", 0.45, 0.8231, 0.9246], ["Hf", 0.0997, 0.122, 0.7579], ["O", 0.5739, 0.2069, 0.8547], ["O", 0.8249, 0.6524, 0.6739], ["O", 0.1425, 0.5236, 0.7885], ["O", 0.6791, 0.3544, 0.6725], ["Hf", 0.4668, 0.2978, 0.7709], ["O", 0.0283, 0.9354, 0.7263], ["Hf", 0.1723, 0.4983, 0.9294], ["O", 0.4967, 0.5026, 0.6705], ["O", 0.8641, 0.184, 0.6716], ["O", 0.4071, 0.9625, 0.9071]]}, "definitions": "The barrier for holes is the channel's valence edge less the insulator's, and that for electrons is the insulator's conduction edge less the channel's. By our own rule, the glass's valence edge passes over one filled level for every 20 anions, which in oxides usually puts it 0.2 to 0.7 eV under the highest, and with nitrogen can put it further. Its conduction edge passes over up to as many empty levels that are spread over fewer than ten atoms.", "run_times": ["r²SCAN and HSE06 on the channel's crystal (4 atoms): 11 s on 16 vCPUs (Intel Xeon).", "melt, quench and vibrations of the glass with PET-MAD, 6 runs (106 atoms): 1,585 to 1,782 s each on 4 vCPUs (AMD EPYC, Intel Xeon).", "r²SCAN relaxation of the glass in the DFT code, 6 runs (106 atoms): 212 to 595 s each on 16 vCPUs (AMD EPYC).", "levels of the glass in the DFT code, once with HSE06 and twice with dielectric-dependent PBE0, 6 runs (106 atoms): 540 to 1,050 s each on 16 vCPUs (AMD EPYC).", "melt and quench of the insulator on the channel with PET-MAD, 10 runs (283 atoms): 709 to 3,453 s each on 16 vCPUs (AMD EPYC, Intel Xeon).", "r²SCAN relaxation of the stack in the DFT code, 10 runs (373 atoms): 553 to 808 s each on 16 vCPUs (AMD EPYC, Intel Xeon)."]}